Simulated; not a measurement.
{"guest": "Mo", "face": "RuAl(110)", "about": "Mo in place of Al, from the face inwards. That bears on whether it gathers at the face of a growing film of RuAl, or is buried in it. The face was cut from the crystal with a = 2.99 Å, with Al and Ru outermost. In r²SCAN+rVV10 a thinner clean slab has a lower magnetic state, which isn't used.", "method": "Plane-wave PAW DFT in VASP 6.6.1, with its usual datasets at 450 eV. rev-vdW-DF2 made the structures, from the proposals of the learned potential PET-MAD. RPBE, BEEF-vdW and r²SCAN+rVV10 are single points on those, with all lengths scaled to each one's own lattice. The face is an ideal one, in a small cell with no other defect, and energies are electronic unless they say otherwise. The slab is Al36Ru36, 10.6 Å thick with its lowest 24 atoms held, in a cell of 0.76 nm² by 24.1 Å. Its k-mesh is 3×3 for structures and 4×4 shifted for energies, which are extrapolated from a Gaussian smearing of 0.2 eV, and have a dipole correction. The slab's runs have no spin, and each state was tested for a magnet from one start in rev-vdW-DF2. Against rev-vdW-DF2's, lengths are +1.0% in RPBE, +0.6% in BEEF-vdW, -0.4% in r²SCAN+rVV10. The guest is counted from solid Mo, and the atom that it replaces from solid Al, which needn't be in equilibrium with this compound.", "search": "One Al atom was replaced in each of 3 of its planes. At each site, PET-MAD relaxed 32 starts up to 1.5 Å off the site, and DFT the lowest one or two that stayed within 2.4 Å of it and left the other atoms on theirs. Any structure in which whole planes of the film had slid was set aside, even if lower, since these values are for the unfaulted film. The guest may be lower between the atoms, on top of the face, or where a neighbour has filled the site, none of which is sought here, and nor is any barrier.", "known_errors": ["Our check against measurements, mostly quoted ones, had only lone atoms in pure metals, with no halogen and only two on a lattice site. It added the interstitials' zero-point energies. For the deepest H's energy against the enthalpy of solution in the bulk, in 14 cases (H), rev-vdW-DF2 was off by a mean 0.11 eV (24% of their mean size), and by 21% in the changes between them, which met our mark. The first figure is 42% in RPBE, 52% in BEEF-vdW and 23% in r²SCAN+rVV10. For the face's state against the deepest, beside the enthalpy of segregation, in 15 cases (C, S, Si and H), rev-vdW-DF2 was off by a mean 0.29 eV (23% of their mean size), and by 56% in the changes between them, which missed our mark. The first figure is 25% in RPBE, 25% in BEEF-vdW and 30% in r²SCAN+rVV10. Those on a lattice site were off by 0.70 eV (50%) and 0.75 eV (79%), against measurements that we had marked beforehand as weak.", "In random samples, the differences between a case's states and tops moved by a mean 0.01 eV (1% of their mean size) and at most 0.10 eV, in 174 cases, with two more k-points each way in rev-vdW-DF2. Lone atoms' formation energies then moved by a mean 0.01 eV (1% of their mean size) and at most 0.14 eV, in 171 cases. The Bader charges' grid wasn't tested.", "Our DFT code, a second code with its own datasets, differed on the energies between states and tops by a mean 0.02 eV (1% of their mean size) and at most 0.14 eV, in 122 cases, and in r²SCAN+rVV10 by a mean 0.02 eV (1% of their mean size) and at most 0.15 eV, in 122 cases. It didn't repeat the formation energies.", "On lattice sites, a larger slab moved those differences in rev-vdW-DF2 by a mean 0.11 eV (13% of their mean size) and at most 0.53 eV, in 18 cases, and the formation energies by a mean 0.09 eV (5% of their mean size) and at most 0.59 eV, in 20 cases.", "Between the atoms, a larger slab moved those differences in rev-vdW-DF2 by a mean 0.08 eV (4% of their mean size) and at most 0.37 eV, in 9 cases, and the formation energies by a mean 0.05 eV (4% of their mean size) and at most 0.20 eV, in 9 cases.", "With three times the starts, on the same potential, 1 of 119 states and 1 of 15 tops were new or over 0.05 eV lower."], "sites": [{"site_under_the_outermost_atoms_Å": 0.0, "the_guest_lies": "in the site", "formation_energy_eV": {"rev-vdW-DF2": 1.07, "RPBE": 1.03, "BEEF-vdW": 1.12, "r²SCAN+rVV10": 1.13, "range": "0.10 eV, 9% of their mean size", "signs": "agree"}, "energy_over_that_at_4.2_Å_eV": {"rev-vdW-DF2": 0.49, "RPBE": 0.46, "BEEF-vdW": 0.47, "r²SCAN+rVV10": 0.57, "range": "0.11 eV, 22% of their mean size", "signs": "agree"}, "in_rev-vdW-DF2": {"move_off_the_site_Å": 0.05, "height_over_the_clean_face's_outermost_atoms_Å": -0.05, "nearest_neighbours_Å": {"Ru": [2.53, 2.53, 2.56, 2.56, 2.57, 2.57], "Al": [2.98, 2.98, 3.01, 3.01]}, "bader_charge_e": 0.6, "largest_move_of_a_film_atom_Å": 0.1, "it_and_its_neighbours_Å": "Mo 0.00 0.00 -0.05; Ru 0.50 -1.41 -2.09; Ru -0.50 1.41 -2.09; Ru 1.46 2.11 -0.02; Ru -1.46 -2.11 -0.02; Ru 2.47 -0.71 -0.02; Ru -2.47 0.71 -0.02; Al 2.01 0.71 -2.14; Al -2.01 -0.71 -2.14; Al 1.01 -2.83 0.09; Al -1.01 2.83 0.09"}}, {"site_under_the_outermost_atoms_Å": 2.1, "the_guest_lies": "in the site", "formation_energy_eV": {"rev-vdW-DF2": 0.55, "RPBE": 0.54, "BEEF-vdW": 0.63, "r²SCAN+rVV10": 0.54, "range": "0.09 eV, 16% of their mean size", "signs": "agree"}, "energy_over_that_at_4.2_Å_eV": {"rev-vdW-DF2": -0.03, "RPBE": -0.03, "BEEF-vdW": -0.02, "r²SCAN+rVV10": -0.02, "range": "0.01 eV, of values near zero", "signs": "too near zero to tell"}, "in_rev-vdW-DF2": {"move_off_the_site_Å": 0.1, "height_over_the_clean_face's_outermost_atoms_Å": -2.02, "nearest_neighbours_Å": {"Ru": [2.54, 2.54, 2.6, 2.6, 2.6, 2.6, 2.66, 2.66], "Al": [2.97, 2.97, 3.0, 3.0, 3.05, 3.05]}, "bader_charge_e": 0.8, "largest_move_of_a_film_atom_Å": 0.07, "it_and_its_neighbours_Å": "Mo 0.00 0.00 -2.02; Ru 0.51 -1.44 0.01; Ru -0.51 1.44 0.02; Ru -1.50 -2.12 -2.10; Ru 1.50 2.12 -2.10; Ru 2.50 -0.70 -2.10; Ru -2.50 0.70 -2.10; Ru 0.50 -1.41 -4.22; Ru -0.50 1.41 -4.22; Al 1.99 0.70 0.07; Al -1.99 -0.70 0.07; Al 1.00 -2.82 -2.11; Al -1.00 2.82 -2.11; Al -2.00 -0.71 -4.22; Al 2.00 0.71 -4.22"}}, {"site_under_the_outermost_atoms_Å": 4.2, "the_guest_lies": "in the site", "formation_energy_eV": {"rev-vdW-DF2": 0.58, "RPBE": 0.57, "BEEF-vdW": 0.66, "r²SCAN+rVV10": 0.56, "range": "0.10 eV, 17% of their mean size", "signs": "agree"}, "in_rev-vdW-DF2": {"move_off_the_site_Å": 0.01, "height_over_the_clean_face's_outermost_atoms_Å": -4.21, "nearest_neighbours_Å": {"Ru": [2.6, 2.6, 2.6, 2.6, 2.6, 2.6, 2.6, 2.6], "Al": [3.0, 3.0, 3.01, 3.01, 3.01, 3.01]}, "bader_charge_e": 0.78, "largest_move_of_a_film_atom_Å": 0.06, "it_and_its_neighbours_Å": "Mo 0.00 0.00 -4.21; Ru 0.50 -1.42 -2.09; Ru -1.49 -2.12 -4.21; Ru 1.49 2.12 -4.21; Ru -0.50 1.42 -2.09; Ru 2.50 -0.71 -4.21; Ru -2.50 0.71 -4.21; Ru -0.50 1.42 -6.33; Ru 0.50 -1.42 -6.33; Al 2.00 0.71 -2.09; Al -2.01 -0.71 -2.09; Al -1.00 2.83 -4.20; Al 1.00 -2.83 -4.20; Al 2.00 0.71 -6.35; Al -2.00 -0.71 -6.35"}}], "run_times": ["rev-vdW-DF2 single points on a crystal at several volumes in VASP, 3 runs (1 to 2 atoms): 353 to 379 s each on 16 vCPUs (AMD EPYC).", "RPBE single points on a crystal at several volumes in VASP, 3 runs (1 to 2 atoms): 19 to 29 s each on 16 vCPUs (AMD EPYC).", "BEEF-vdW single points on a crystal at several volumes in VASP, 3 runs (1 to 2 atoms): 347 to 420 s each on 16 vCPUs (AMD EPYC).", "r²SCAN+rVV10 single points on a crystal at several volumes in VASP, 3 runs (1 to 2 atoms): 94 to 100 s each on 16 vCPUs (AMD EPYC).", "a search with the learned potential PET-MAD, 4 runs (72 atoms): 29 to 57 s each on 16 vCPUs (AMD EPYC, Intel Xeon).", "rev-vdW-DF2 relaxation of a slab in VASP, with the learned potential PET-MAD choosing the steps, 5 runs (72 atoms): 670 to 1,341 s each on 16 vCPUs (AMD EPYC, Intel Xeon).", "rev-vdW-DF2 single point on a slab in VASP, with Bader's charges by critic2, 4 runs (72 atoms): 621 to 725 s each on 16 vCPUs (AMD EPYC, Intel Xeon).", "RPBE, BEEF-vdW and r²SCAN+rVV10 single points on a slab in VASP, 4 runs (72 atoms): 2,503 to 6,292 s each on 16 vCPUs (AMD EPYC, Intel Xeon).", "rev-vdW-DF2 test for spin in VASP, 4 runs (72 atoms): 2,230 to 3,068 s each on 16 vCPUs (AMD EPYC, Intel Xeon)."]}